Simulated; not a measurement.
{"formula": "Mg3Cd", "space_group": "P6_3/mmc", "property": "sound speeds, the Debye temperature, and rough estimates of the thermal conductivity", "method": {"name": "Christoffel's equation for sound, starting from the crystal as relaxed in PBE", "program": "dft", "run_in": "PBE", "by_quantity": ["Debye temperature, longitudinal speed of sound, transverse speed of sound: PBE, from the elastic constants"], "in_general": "The elastic constants, from strained cells in the ground state's own method, give the speeds and the Debye temperature. Cahill's model gives the conductivity of a glass, and Slack's formula a rough one for the crystal, with no scattering calculated and the anharmonicity guessed from Poisson's ratio. In our test on 51 measured crystals, with r²SCAN's elastic constants, Slack's was typically off by a factor of 2.6, either way. The ground state's own program gives the stresses. Our own scripts fit the elastic constants to them, and apply the published formulas."}, "structure": {"cell": {"a": 6.342, "c": 5.035}, "sites": [["Mg", "6h", 0.8319, 0.6638, 0.25], ["Cd", "2c", "1/3", "2/3", 0.25]], "relaxed_in": "PBE", "starting_structure": "a calculated one from the Materials Project"}, "values": {"longitudinal_sound_speed_of_a_polycrystal_in_km/s": 4.37, "shear_sound_speed_of_a_polycrystal_in_km/s": 2.39, "Debye_mean_of_the_sound_speeds_in_km/s": 2.66, "highest_sound_speed_in_any_direction_in_km/s": 4.55, "lowest_sound_speed_in_any_direction_in_km/s": 2.17, "acoustic_impedance_of_a_polycrystal_in_MRayl": 15.3, "Debye_temperature_from_the_elastic_constants_in_K": 283, "least_lattice_thermal_conductivity_at_300_K_by_Cahill's_model_in_W/(m_K)": 0.61, "lattice_thermal_conductivity_at_300_K_by_Slack's_formula_in_W/(m_K)": null}, "notes_on_the_results": {"notes": ["Sound, from the elastic constants by the DFT code's PBE: in a polycrystal 4.37 km/s lengthwise and 2.39 in shear, from a bulk modulus of 40.3 GPa, a shear modulus of 20.1 GPa and a density of 3.51 g/cm³. Its acoustic impedance is 15.3 MRayl.", "The three waves' speeds in km/s are 4.25, 2.55 and 2.17 along a; 4.55, 2.55 and 2.55 along c. Over all directions they range from 2.17 to 4.55.", "Debye temperature: 283 K, from a mean speed of 2.66 km/s, which is over the single crystal's directions and weights the slowest waves most.", "Cahill's model gives 0.61 W/(m K) at 300 K for the conductivity that its lattice would have as a glass, which is roughly the least that it could have.", "In PBE it is a metal, whose electrons carry and scatter heat, so Slack's estimate is left out."]}, "run_times": {"this_calculation": ["PBE relaxation in a fixed cell for the elastic constants, 4 runs (8 atoms, 1,694 k-points): from 9 s (1 step) to 48 s (4 steps) on 16 vCPUs, summing to 1.7 min."]}}